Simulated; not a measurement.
{"formula": "Ca2PdAu", "space_group": "P4/mmm", "property": "plasma frequency and Fermi velocity", "method": {"name": "r²SCAN", "program": "The DFT code and BoltzTraP2 26.3.1", "known_error": "In our tests on 28 metals, its plasma frequencies missed the measured ones by 13% in the median and were mostly too high, most of all in the magnets Fe and FeSn, at 1.7 and 2.6 times the measured."}, "notes": ["BoltzTraP2 interpolated the bands from 216 irreducible k-points. The sums over the Fermi surface are at 300 K, without spin–orbit coupling. The plasma frequency is Drude's, unscreened. All electrons are taken to have one mean free path λ, which isn't calculated. Correlations that make electrons heavier are left out."], "caution": "The crystal's structure or ground state is in some doubt; see the notes after the results.", "values": {"plasma_frequency_eV": 5.41, "rms_fermi_velocity_1e5_m_per_s": 7.79, "resistivity_times_mean_free_path_1e-16_ohm_m2": 14.7, "lowest_plasma_frequency_eV": 5.37, "highest_plasma_frequency_eV": 5.44, "resistivity_times_mean_free_path_along_best_axis_1e-16_ohm_m2": 14.1, "resistivity_times_mean_free_path_along_worst_axis_1e-16_ohm_m2": 16.0}, "structure": {"cell": {"a": 3.57, "c": 7.069}, "sites": [["Ca", "2g", 0, 0, 0.2427], ["Pd", "1c", 0.5, 0.5, 0], ["Au", "1d", 0.5, 0.5, 0.5]], "relaxed_in": "r²SCAN", "starting_structure": "a calculated one from the Open Quantum Materials Database"}, "ground_state": {"method": "r²SCAN", "program": "dft", "energy_above_hull_meV_per_atom": 35, "magnetic_order": "none"}, "notes_on_the_results": {"notes": ["The plasma frequency is 5.44 eV in the ab plane and 5.37 along c, with a root mean square of 5.41. On their own k-mesh, these sums have 0.42 states per eV and atom at the Fermi level.", "The resistivity times λ is 14.1 × 10⁻¹⁶ Ω m² in the ab plane and 16.0 along c, with a harmonic mean of 14.7.", "The remaining notes are on the crystal's structure and ground state.", "The crystal lies 35 meV per atom above another structure of this formula, one from Alexandria in space group P2_1/m."]}, "run_times": {"this_property": ["r²SCAN single point with band energies, 3 runs (4 atoms, 486 k-points): from 13 s (bands at 90 k-points) to 20 s (bands at 320 k-points) on 4 vCPUs (Intel Xeon), summing to 50 s.", "BoltzTraP2, band interpolation and Boltzmann transport, 2 runs (4 atoms, 4 bands): 11 s (90 irreducible k-points) and 11 s (216 irreducible k-points) on 4 vCPUs (AMD EPYC).", "Together these used 4.8 vCPU-minutes."]}}